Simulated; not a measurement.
{"formula": "GdCdGa", "space_group": "P-62m", "property": "magnetic moments under pressure", "method": {"name": "r²SCAN, from cells of slightly less and more volume with the shape and atoms relaxed, at 0 K", "program": "dft", "known_error": "In our tests of r²SCAN on three strongly magnetic metals, the net moment's fall with pressure was within 12% of the measured one in two of them, but three times too small in YFe₂, and in 29 crystals whose d ln m/d ln V was 1 or more, another meta-GGA found no magnetic order in half, and typically differed by a factor of two in the rest."}, "notes": ["The remaining notes are on the crystal's structure and ground state.", "r²SCAN can choose the wrong magnetic order in a metal."], "caution": "The crystal's structure or ground state is in some doubt; see the notes after the results.", "structure": {"cell": {"a": 7.276, "c": 4.411}, "sites": [["Gd", "3f", 0.4223, 0, 0], ["Cd", "3g", 0.7519, 0, 0.5], ["Ga", "1a", 0, 0, 0], ["Ga", "2d", "1/3", "2/3", 0.5]], "relaxed_in": "r²SCAN", "starting_structure": "a calculated one from the Open Quantum Materials Database"}, "values": {"log_moment_slope_with_log_volume": 0.04, "hydrostatic_bulk_modulus_GPa": 71.9}, "ground_state": {"method": "r²SCAN", "program": "dft", "energy_above_hull_meV_per_atom": 0, "magnetic_order": "antiferromagnetic", "kind_of_order_is_decided_in_this_method": false}, "notes_on_the_results": {"notes": ["With 2% less and more volume (steps of 0.02 in ln V), and the shape and atoms relaxed, in the same magnetic order, the pressure changes by +1.50 and −1.37 GPa, which is a bulk modulus of 71.9 GPa. Each 1% of volume changes a by 0.34% and c by 0.32%.", "The integral of the spin density's size, which is 2.50 μB per atom, changes by −0.07% when squeezed and by +0.08% when stretched, so d ln m/d ln V is 0.04.", "The remaining notes are on the crystal's structure and ground state.", "Learned potentials relaxed some other structures of this formula and put them higher, and DFT didn't calculate them, so one may still be lower.", "The magnetic order is undecided, since the lowest states are too close to rank with confidence."]}, "run_times": {"this_property": ["r²SCAN relaxation in a fixed cell, 6 runs (18 atoms, 240 k-points, spin-polarised): from 75 s (1 step) to 4.4 min (3 steps) on 16 vCPUs (AMD EPYC), summing to 13 min."]}}